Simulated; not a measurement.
{"formula": "Tl4TeSe", "space_group": "P2_1/m", "property": "effective masses", "method": {"name": "r²SCAN+rVV10 without spin–orbit coupling or phonons, as the bare bands' conductivity masses, averaged over each edge's carriers at 300 K", "program": "The DFT code and BoltzTraP2 26.3.1", "known_error": "Our tests don't cover masses that fail their checks, or that are from a gap under 0.1 eV."}, "notes": ["The remaining notes are on the crystal's structure and ground state.", "Without spin–orbit coupling, a narrow gap in r²SCAN+rVV10 of a compound of Sb, Te, Hg or Tl can be too wide as well as too narrow.", "With spin–orbit coupling a gap in r²SCAN+rVV10 is usually too narrow, so it needn't be nearer the real one than the gap without."], "caution": "Some of these results are doubtful; see the notes after them.", "values": {"electron_mass_mₑ": null, "hole_mass_mₑ": null}, "structure": {"cell": {"a": 6.187, "b": 6.893, "c": 8.848, "beta": 94.53}, "sites": [["Tl", "2e", 0.1652, 0.25, 0.0631], ["Tl", "2e", 0.82, 0.25, 0.6116], ["Tl", "4f", 0.3101, 0.5055, 0.7517], ["Te", "2e", 0.3238, 0.25, 0.41], ["Se", "2e", 0.6467, 0.25, 0.9215]], "relaxed_in": "r²SCAN+rVV10", "starting_structure": "a calculated one from the Alexandria database"}, "ground_state": {"method": "r²SCAN+rVV10", "program": "dft", "energy_above_hull_meV_per_atom": 24, "magnetic_order": "none"}, "notes_on_the_results": {"notes": ["Carrier masses, by BoltzTraP2 on the DFT code's bands in r²SCAN+rVV10 without spin–orbit coupling, whose gap is 0.58 eV. They are averaged over the carriers in all of a band edge's valleys at 300 K, with one relaxation time. Below, k is in the reciprocal axes of the conventional cell. The figures in these notes are only a guide, and aren't given as values.", "Electrons, whose edge lies at a point near k = (0.2, 0, −0.32): 0.16 mₑ at 6° from c, 0.19 along b and 0.99 at 6° from the normal to the bc plane, with a harmonic mean of 0.24. Their band comes within 0.02 eV of that edge at a point near k = (0.03, 0, −0.33). Their density-of-states mass, with all bands and valleys, is 0.59 mₑ. At the edge's own wavevector, the next band lies 0.60 eV higher. Among the states within 0.1 eV of the edge, that vertical distance falls to about 0.28 eV.", "Holes, whose edge lies at a point near k = (0.39, 0, 0.07): 0.28 mₑ at 5° from [10−1], 0.57 at 16° from [101] and 2.58 along b, with a harmonic mean of 0.52. Their density-of-states mass, with all bands and valleys, is 1.25 mₑ. At the edge's own wavevector, the next band lies 0.43 eV lower. Among the states within 0.1 eV of the edge, that vertical distance falls to about 0.21 eV.", "The interpolation failed our checks on a uniform k-mesh of 140 points, so these masses are from one of 420, with any finer points near the band edges.", "These masses aren't settled, since they fail our usual checks: an interpolated band edge lies 19 meV from the calculated one."]}, "run_times": {"this_property": ["r²SCAN+rVV10 single point with band energies, 16 runs (12 atoms, 60 k-points): from 13 s (bands at 255 k-points) to 2.6 min (bands at 756 k-points) on 16 vCPUs, summing to 12 min.", "r²SCAN+rVV10 single point with band energies, 2 runs (12 atoms, 60 k-points, bands at 2 k-points): 32 to 34 s each on 4 vCPUs (Intel Xeon).", "BoltzTraP2, band interpolation and Boltzmann transport (12 atoms, 6 bands, 798 irreducible k-points): 31 s on 4 vCPUs (AMD EPYC).", "BoltzTraP2, band interpolation and Boltzmann transport (12 atoms, 6 bands, 2,321 irreducible k-points): 2.5 min on 32 vCPUs (AMD EPYC).", "Together these used 4.7 vCPU-hours."]}}